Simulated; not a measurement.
{"formula": "Sr3H5Br", "space_group": "Cmcm", "property": "orbital make-up of the electronic states", "method": {"name": "r²SCAN, with Löwdin's projections of the states", "program": "our DFT code", "known_error": "In our tests on 61 crystals, our DFT code and VASP agreed within 0.05 eV on a centre and 1 point on a share nine times in ten, but another choice of orbitals often changes a share by 10 to 60% of itself, and typically moves a centre by 0.1 eV, or by 0.3 for an early metal's d and 0.7 for a metal's p."}, "notes": ["Our DFT code projects the states on free atoms' orbitals, made orthogonal by Löwdin's method, and our own script averages over energy, so counts and shares are approximate.", "A shell's centre is the mean energy of the middle 80% of its filled states, over all its element's atoms, and its marks are the means around their 10% and 90% points. Its count includes its share of the bonds, so a formally empty shell has one too.", "Energies are from the valence-band top, and states are counted down to −12 eV, or −17 for Br 4p. A shell may have gaps between its marks, so its centre is a mean and needn't be a level. Weight in a distant band can pull a mark far out, and the centre too.", "The shares of the highest filled and the lowest empty state are means over any states that are degenerate with them. Those within 0.3 eV can differ, since a flatter band nearby can outweigh that state.", "The rest of the states lies in shells that aren't named, such as most elements' outer s, or in no orbital, as between the atoms. Most metals' empty p shells aren't projected on, so their neighbours' counts and shares take in part of that weight.", "The empty d shell of Sr is projected on for the shares, and not for the counts.", "The d shell of Sr is wide enough to take in part of the neighbours' states, so its weight in the filled states can be too high.", "These states are calculated without spin–orbit coupling, which would split Br 4p.", "The remaining notes are on the crystal's structure and ground state.", "The gap in r²SCAN is typically 20 to 30% too narrow, by our tests."], "structure": {"cell": {"a": 4.023, "b": 13.23, "c": 11.702}, "sites": [["Sr", "4c", 0, 0.0885, 0.25], ["Sr", "8f", 0, 0.3761, 0.0405], ["H", "4a", 0, 0, 0], ["H", "8f", 0, 0.1926, 0.0661], ["H", "8f", 0, 0.4578, 0.6421], ["Br", "4c", 0, 0.8318, 0.25]], "relaxed_in": "r²SCAN", "starting_structure": "a calculated one from the Alexandria database"}, "values": {"filled_shells": {"H 1s": {"electrons_per_atom": 1.7, "centre_eV": -1.87, "lower_mark_eV": -3.1, "upper_mark_eV": -0.9}, "Br 4p": {"electrons_per_atom": 5.8, "centre_eV": -3.7, "lower_mark_eV": -4.3, "upper_mark_eV": -2.7}}, "shares_within_0.3_eV_of_the_valence_band_top_percent": {"H 1s": 71, "Sr 4d": 26, "Br 4p": 1, "the rest": 2}, "shares_within_0.3_eV_of_the_conduction_band_bottom_percent": {"Sr 4d": 75, "H 1s": 4, "Br 4p": 2, "the rest": 19}, "shares_of_the_highest_filled_state_percent": {"H 1s": 74, "Sr 4d": 23, "Br 4p": 2, "the rest": 2}, "shares_of_the_lowest_empty_state_percent": {"Sr 4d": 72, "H 1s": 5, "Br 4p": 1, "the rest": 22}}, "ground_state": {"method": "r²SCAN", "program": "our DFT code", "energy_above_hull_meV_per_atom": 22, "magnetic_order": "none"}, "run_times": {"this_property": ["Our DFT code, r²SCAN single point with density of states, 2 runs (18 atoms, 147 k-points, 1,125-point k-mesh for the density of states): 44 to 62 s each on 16 vCPUs (Intel Xeon).", "Of these, the runs added for the analysis of the shells (methods run: r²SCAN) used 17 vCPU-minutes.", "Of these, the runs added for the analysis of the band edges (methods run: r²SCAN) used 12 vCPU-minutes.", "A calculation may also rest on runs that weren't added for it."]}}